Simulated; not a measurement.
{"film": "amorphous In–Ga–Sn–Zn oxide (In:Ga:Sn:Zn = 2:1:1:2)", "defect": "a proton", "series": "Protons in whole cells of amorphous oxides, from film to film", "method": "Plane-wave PAW DFT in our DFT code, at the one k-point (¼, ¼, ¼) and at the film's own fixed lattice. r²SCAN found the structures, with the middle of a smooth cutoff at 330 eV in the searches and then at 540 eV. HSE06, DD-PBE0 and HISS are single points at those structures, at 510 eV. DD-PBE0 has 1/ε∞ = 0.259 of exact exchange, by the film's calculated ε∞, and HISS is a double range-separated hybrid. An even number of electrons was relaxed without spin, and then tested for a lower magnetic state in r²SCAN, but not in the hybrids. \"HSE06, relaxed\" has each structure converged again in HSE06. The search alone was at the k-point (½, ½, ½). A site is named by the metals about its O in the perfect film. The proton was relaxed from three starts on every O, and from more on the lower ones, with no anneal of the film. The hydride was relaxed in holes throughout the cell, and again about the lowest. A minimum or a hop wasn't kept if its atoms that move over 0.5 Å are 20 or more, and form a chain across the cell, and so join their own images. A glass can relax for good when it's disturbed. So at low or limiting minima the defect was undone and the film relaxed, and any gain of over 0.05 eV was added back there, and at each minimum that is nearer to that film than to the first. That test can miss a gain, so a low site may still owe some of its depth to one. It can also find a gain that a form hadn't taken, which puts that form too high. At −1, H was also searched throughout the cell as a hydroxyl beside two electrons that metals trap, mostly by drawing two metals together as the O between them made way, or by making room for a lone pair on any Sn, Sb or Ge. That search was at (¼, ¼, ¼), and passed over any form whose undoing left the glass itself lower. Each such form has its own correction for images. It had no hops, so how fast it arises is unknown. The table's energies are r²SCAN single points at 540 eV on the search's structures. An O's lowest minimum may also be one that the search for hops came upon, and the low sites were searched hardest. The cell's lowest were relaxed again at 540 eV. A formation energy has the Fermi level at the same method's conduction edge, with the atoms at rest, counts O from ½O₂ and H from ½H₂, and has Kumagai and Oba's correction for a charge's images, as the mean over the cell's converged structures at that charge. The level is the Fermi level at which the lowest forms that were found at the two charges tie, wherever they lie in the cell. It's counted from that edge, so one in the gap is negative. Lengths, charges and harmonic wavenumbers are r²SCAN's. A metal counts as bonded to O and to H within 2.65 and 2.45 Å for In, 2.35 and 2.2 Å for Ga, 2.6 and 2.35 Å for Sn and 2.5 and 2.25 Å for Zn. A bond to O is broken or made if it passes that by 0.15 Å on both sides.", "film's_making": "The film is modelled by 6 cubic and periodic cells of 145 atoms, with no surface and no hydrogen of their own. They're fully oxidised (In at +3, Ga at +3, Sn at +4, Zn at +2), so no cation dopes them, and they have no carriers. A learned potential cooled each from a melt, at 30 K/ps from 1,900 to 700 K, at no pressure. Its cations began mixed at random, and cells so small can't show whether they would separate. 1 more of this film's cells was dropped for beginning to crystallise. r²SCAN relaxed the cells to zero pressure, though a cube keeps a shear stress, mostly of 1 to 2 GPa, and aged them: it put a vacancy (neutral, and +2) or a proton at each O, or a hydride beside each metal atom, relaxed, undid that and relaxed again, and kept forms that were over 0.04 eV lower with no O–O or metal–metal bond. A wider search can still find lower ones. A sputtered or ALD film isn't made so, and its structure may differ.", "known_errors": "The following tests are of the same methods in amorphous In–Ga–Zn oxides, and not in this film. In six cells of different compositions, r²SCAN's search for the proton went on with more starts at every O and about 70% more hops, which lowered the lowest site in one, by 0.06 eV. An anneal by a learned potential, of 32 ps at up to 900 K, then led to a deeper site in two, by 0.12 and 0.18 eV (9 and 15% of the long-range barrier), or in all six, by up to 0.5, if changes that span the cell count. None of those cells was of lowered density. Some of a site's depth in a hybrid may be a gain of the film's that r²SCAN lacks. The remaining tests were of defects at single sites in such films. Forms in five compositions were relaxed again in cells eight times as large, in r²SCAN at the lower cutoff and with no new search. Some bare vacancies then gave their electrons to the band, and fell by 0.4 to 1.5 eV (30% of r²SCAN's gap or more), so the small cell can hold forms that a film wouldn't. They were all three neutral ones whose filled level lay within 0.3 eV of the conduction edge, three of 13 from there to 0.7, and seven of nine at +1 within 0.6, but none of 13 deeper forms. With electrons kept at the defect, 39 levels moved by 0.05 eV (root mean square; 4% of that gap), and 81 formation energies by 0.06, but 20 others, in which more than five atoms move over 0.5 Å, by 0.18 (15%). At the same structures, 16 r²SCAN levels differed in VASP by 0.04 eV, and 40 formation energies by 0.07 (root mean squares; 3 and 5% of the gap). From each method's conduction edge, 29 levels lay on average 0.57 eV higher in r²SCAN than in the RPA with G₀W₀'s edge, and 0.40 higher in HSE06 (19 and 14% of G₀W₀'s gap). DD-PBE0's and HISS's differed from the RPA's by 2 and 5% of it (root mean squares), though their gaps are 17% wider. Those tests were made before the hydroxyl was searched at −1. With about twice the starts its energy stayed within 0.05 eV at 17 of 24 sites, fell at six, by up to 0.3 eV (about 25% of r²SCAN's gap), and rose at one, by 0.4. A site then also starts from the whole cell's other minima, which lowered about one in eight, by a median of 0.3 eV and up to 1.2. Others may be missed by as much. In cells eight times as large, 20 forms with two electrons trapped beside one H were relaxed again too. Five of the nine whose filled level lay over r²SCAN's conduction edge or within 0.3 eV of it gave them to the band, but none of 11 deeper ones. With their electrons kept, their levels moved by 0.05 eV (root mean square; 3% of r²SCAN's gap). With the hydroxyl, 13 r²SCAN levels differed in VASP by 0.02 eV (2% of the gap), and 11 lay on average 0.57 eV over the RPA's, HSE06's 0.36 over, DD-PBE0's 0.04 under and HISS's 0.06 over (19, 12, 1 and 2% of G₀W₀'s gap). The correction for images puts its whole charge at the H, which by a model of two point charges lowers its level by about 0.02 eV.", "lab_check": "Nothing that this method gives for defects in this film has been checked against measurements. Against six measured amorphous oxides with Sn or Mg, HSE06's gaps were on average 31% too narrow, and HISS's and DD-PBE0's 12 and 15% off (root mean squares). What follows is of the same method in oxides of In, Ga and Zn alone. We found no measured thermodynamic level or formation energy of this defect in an amorphous film, so those and their trends with composition are unchecked. r²SCAN and HSE06 make H a shallow donor in crystalline ZnO, In₂O₃ and β-Ga₂O₃, as H or muonium is observed to be, while DD-PBE0 and HISS put its (+1/−1) level 0.3 eV under β-Ga₂O₃'s conduction edge. In dense amorphous InGaZnO₄ each method makes the lowest H⁺ stabler than the lowest H⁻ up to the conduction edge, in all eight cells, and in HSE06 no neutral atom was stable at any of 58 sites, as measured carriers and muons imply. A hydroxyl beside two trapped electrons, which was searched after that check, is stabler than the cell's lowest H⁺ at the edge in one of them in DD-PBE0 and HISS, and in none in r²SCAN or HSE06. With no bar set, H⁻'s filled level there (at the 50 or so sites where it stood out from the valence band) was on average 27% shallower in HSE06 than a measured state that grows with H but may be OH's, and 3 to 6% deeper in HISS and DD-PBE0. Five of hydrogen's harmonic wavenumbers in crystalline ZnO and In₂O₃ were 5.3% from measured ones in r²SCAN (root mean square, with the stretches' anharmonicity taken out), which just misses our bar of 5%. HSE06's gap of amorphous InGaZnO₄ is 21% under measured ones, and DD-PBE0's and HISS's are 8 to 9% over.", "cell": {"name": "cell 6", "atoms": "In20 Ga10 Sn10 Zn20 O85", "side_Å": 12.21, "film's_density_g/cm³": 6.36, "defects_per_cm³": "5e+20"}, "table_in_r²SCAN": {"columns": "the O and its metals; and at its lowest minimum, H's distances to that O and to the next in Å, the furthest move of an atom of the film in Å, and the energy. Energies are in eV, over the table's lowest.", "rows": ["60 InSn2 0.994 1.91 0.4 1.29", "61 In3Zn 0.970 1.97 0.9 0.85", "62 In3Zn 0.989 1.76 0.6 1.45", "63 GaSnZn 0.979 2.05 1.4 1.06", "64 In2Zn2 1.009 1.66 0.7 1.25", "66 GaSn2Zn 0.977 2.09 0.4 1.63", "67 In2Sn 1.004 1.70 0.2 0.85", "68 In3Sn 0.980 1.83 0.3 1.38", "69 In3Ga 1.022 1.51 0.6 0.90", "70 GaZn3 0.967 2.25 0.9 1.09", "71 GaZn3 0.977 1.84 0.4 1.44", "72 InSn2 0.972 2.12 0.3 1.58", "73 InGaZn 1.047 1.44 1.2 0.61", "74 In2SnZn 0.998 1.68 0.4 0.46", "75 GaZn3 1.004 1.67 0.5 1.54", "76 InSnZn 0.975 1.98 1.8 0.50", "77 InGaZn 0.996 1.75 0.4 0.60", "78 InGaSnZn 0.974 2.16 0.5 0.55", "79 Ga2Zn2 1.036 1.47 1.0 1.40", "80 In2Sn 0.982 2.06 0.5 0.57", "81 InGaZn 0.973 2.38 0.3 1.68", "82 Sn2Zn 1.018 1.49 1.8 0.51", "83 InSn3 0.986 1.90 0.9 1.07", "84 In2Zn2 0.984 1.79 1.8 0.91", "85 In3Zn 1.024 1.53 0.7 1.00", "86 InSnZn 0.984 2.01 0.4 1.06", "87 InZn3 0.989 1.79 0.9 1.09", "88 Sn2Zn2 1.004 1.75 0.7 1.09", "89 InGa2 0.968 2.55 0.4 1.94", "90 In3Zn 0.973 2.12 0.8 1.17", "91 Sn2Zn 1.006 1.69 0.3 0.86", "92 In3Ga 0.974 2.03 0.6 2.05", "93 In3Zn 1.057 1.39 0.5 0.86", "95 InGa3 1.004 1.60 1.0 1.05", "96 InSn2 0.973 2.17 0.2 1.98", "97 In3Sn 0.981 2.15 0.4 1.55", "98 In2Ga 0.989 1.79 0.9 0.48", "99 In2Ga 0.978 1.97 1.4 0.39", "100 In2Ga 0.969 2.20 0.2 1.19", "101 InGaZn2 1.082 1.34 0.9 1.12", "102 SnZn3 0.987 1.84 1.3 0.97", "103 InSnZn2 0.985 1.69 0.8 1.11", "104 InSnZn2 1.070 1.39 0.7 1.30", "105 InGa2Zn 1.024 1.56 1.5 0.88", "106 InSnZn 1.046 1.43 1.2 1.18", "107 InGaSn 1.042 1.41 0.5 0.83", "108 InSn2Zn 1.020 1.63 0.8 1.60", "109 In2Sn 0.981 2.09 0.9 0.85", "110 InSnZn2 1.005 1.56 1.1 1.17", "111 InGaSnZn 0.987 1.68 0.3 0.97", "112 GaSnZn 1.079 1.38 0.6 1.00", "113 GaZn3 0.971 2.17 0.7 1.00", "114 Ga2SnZn 1.047 1.43 0.9 1.10", "115 In3Sn 0.975 1.98 1.6 1.12", "116 InGaZn 0.986 1.97 0.2 1.20", "117 InGaZn 0.972 2.25 1.4 1.23", "118 In2Ga 0.989 1.83 0.5 1.37", "119 InGaSn 0.998 1.92 0.3 0.96", "120 InSnZn2 0.999 1.73 0.8 1.93", "121 Sn2Zn2 0.974 2.05 0.3 1.16", "122 In2Ga 0.974 2.18 0.4 0.73", "123 In3Ga 0.977 1.81 1.1 0.55", "124 In2Sn 1.019 1.63 0.4 1.07", "125 Zn4 0.970 2.47 1.5 0.75", "126 In2Ga 1.023 1.61 0.5 1.16", "127 SnZn3 0.974 2.12 0.4 1.23", "128 InSnZn2 0.982 2.12 0.7 1.57", "129 In2Sn 0.998 1.73 0.3 0.96", "130 InGaZn2 1.035 1.42 0.8 1.63", "131 InSn2 0.971 2.43 0.2 1.50", "132 Ga3 0.978 1.97 1.1 0.58", "133 In2GaZn 0.965 2.53 0.9 1.23", "134 In2Ga 0.971 2.34 0.3 1.16", "135 SnZn2 0.975 2.14 0.4 1.34", "136 In2Ga 0.973 2.36 0.2 1.30", "137 In2Sn 1.032 1.45 0.1 0.00", "138 In3 1.025 1.60 0.9 0.69", "139 InSnZn 0.996 1.78 0.5 0.66", "140 SnZn3 1.015 1.48 0.5 0.61", "141 In2Zn2 0.966 2.05 1.3 0.93", "142 SnZn3 0.986 1.69 0.6 1.56", "143 SnZn2 0.970 2.51 0.3 0.81", "144 In2Zn2 0.990 1.88 0.6 1.32"], "mean_eV": 1.09, "standard_deviation_eV": 0.39, "mean_by_metals_eV": {"In2Sn": "0.72 at 6 sites", "InSnZn": "0.85 at 4 sites", "In2Ga": "0.97 at 8 sites", "InGaZn": "1.06 at 5 sites", "In3Zn": "1.07 at 5 sites", "SnZn3": "1.09 at 4 sites", "In2Zn2": "1.10 at 4 sites", "In3Ga": "1.17 at 3 sites", "GaZn3": "1.27 at 4 sites", "In3Sn": "1.35 at 3 sites", "InSnZn2": "1.42 at 5 sites", "InSn2": "1.59 at 4 sites"}}, "O_on_which_no_minimum_was_kept": {"InSn2Zn": 1, "In3Sn": 1}, "cell's_gap_eV": {"r²SCAN": 0.88, "HSE06": 1.97, "DD-PBE0": 2.75, "HISS": 2.88, "HSE06, relaxed": 2.05}, "lowest_at_charge_+1": [{"site": "O 137 (In2Sn)", "its_metals_in_the_perfect_film_(and_how_many_O_each_has)": "Sn at 2.03 Å (6 O), In at 2.16 Å (6 O), In at 2.19 Å (6 O)", "hydrogen_is": "a hydroxyl", "hydrogen": [{"nearest_O_Å": 1.031, "next_O_Å": 1.45, "between_those_O_Å": 2.47, "nearest_O's_metals": "Sn at 2.12 Å (6 O), In at 2.28 Å (6 O), In at 2.37 Å (6 O)", "Bader_charge_e": 0.63}], "H's_wavenumbers_cm⁻¹": [2433, 1258, 1157], "film's_change": {"furthest_move": "O by 0.15 Å"}, "atoms_within_3.5_Å_xyz": "H 0.00 0.00 0.00; O 0.94 -0.34 -0.26; O -1.34 0.54 0.11; Sn 0.98 -0.01 -2.36; In -0.69 2.39 1.25; O -0.28 -1.67 -2.26; In 2.59 0.17 1.24; In 1.04 -2.70 -0.32; O -0.25 2.81 -0.73; In -2.20 -1.59 -1.30; Sn -1.86 1.80 -1.56; O 1.45 -0.87 2.66; O 1.74 2.33 1.21; Ga -0.23 -0.39 3.14; O -0.59 1.16 -2.96; O -1.80 -1.17 2.44; O -1.19 -3.09 -0.07; In -3.11 0.04 1.23; O -0.42 1.40 3.05; O 2.81 -1.96 0.67", "formation_energy_eV": {"r²SCAN": -1.66, "HSE06": -1.52, "DD-PBE0": -1.19, "HISS": -1.19, "HSE06, relaxed": -1.47}}], "lowest_H⁻_at_charge_−1,_from_152_starts": [{"hydrogen_is": "H on metal", "hydrogen": [{"nearest_O_Å": 2.359, "its_metals": "Ga at 1.62 Å (4 O), Ga at 1.67 Å (4 O)", "Bader_charge_e": -0.45}], "H's_wavenumbers_cm⁻¹": [1950, 1157, 690], "film's_change": {"furthest_move": "O by 1.36 Å", "move_over_0.5_Å": "2 O and 1 Zn", "bonds_broken": "1 Ga–O and 1 Zn–O", "bonds_made": "1 Ga–O and 1 Zn–O"}, "atoms_within_3.5_Å_xyz": "H 0.00 0.00 0.00; Ga -0.06 1.23 1.05; Ga -1.03 -0.32 -1.28; O 2.00 -0.33 -1.21; O -0.29 -2.06 -1.34; O 1.58 0.61 1.85; O -1.35 0.35 2.23; O -0.24 0.94 -2.44; O -2.55 -0.61 -0.21; O -1.04 2.42 -0.11; O 1.78 2.53 -0.03; Zn 0.59 2.72 -1.45; In 3.04 0.76 0.31; Sn 1.69 -2.32 -1.68; Ga -2.85 -0.75 1.65", "formation_energy_eV": {"r²SCAN": 1.0, "HSE06": 0.91, "DD-PBE0": 0.57, "HISS": 0.52, "HSE06, relaxed": 0.88}}, {"hydrogen_is": "H on metal", "hydrogen": [{"nearest_O_Å": 2.461, "its_metals": "Sn at 1.75 Å (5 O), Zn at 1.85 Å (4 O)", "Bader_charge_e": -0.42}], "H's_wavenumbers_cm⁻¹": [1795, 906, 641], "film's_change": {"furthest_move": "O by 1.49 Å", "move_over_0.5_Å": "1 O and 1 In", "bonds_broken": "1 In–O and 1 Sn–O", "bonds_made": "1 In–O"}, "atoms_within_3.5_Å_xyz": "H 0.00 0.00 0.00; Sn -1.64 -0.52 -0.35; Zn 1.74 -0.45 0.42; Zn 0.20 2.27 0.89; O -1.74 1.61 0.66; O 1.82 -0.53 -1.60; O 1.75 1.27 1.47; O 1.07 -2.12 1.10; O 0.15 2.41 -1.12; Zn 0.82 0.98 -2.36; O -1.00 -2.15 -1.46; O -1.74 -1.94 1.08; O -1.84 0.58 -2.11; Zn 0.77 -1.92 -2.48; Sn -0.41 -3.29 0.28; Sn -1.97 2.48 -1.34", "formation_energy_eV": {"r²SCAN": 1.01, "HSE06": 0.88, "DD-PBE0": 0.53, "HISS": 0.39, "HSE06, relaxed": 0.83}}], "level_(+1/−1)_with_H⁻_alone_at_−1,_from_the_conduction_edge_eV": {"r²SCAN": 1.33, "HSE06": 1.2, "DD-PBE0": 0.86, "HISS": 0.79, "HSE06, relaxed": 1.15}, "methods_agree_on_its_sign": true, "lowest_hydroxyls_beside_two_trapped_electrons_at_charge_−1,_from_381_starts": [{"hydrogen_is": "a hydroxyl", "hydrogen": [{"nearest_O_Å": 1.004, "next_O_Å": 1.67, "between_those_O_Å": 2.65, "nearest_O's_metals": "Sn at 2.13 Å (5 O), In at 2.25 Å (6 O), In at 2.56 Å (5 O)", "Bader_charge_e": 0.61}], "trapped_electrons": {"of_the_highest_filled_level": "Sn with 5 O has 17% (and gains 0.66 e), In with 4 O has 15% (and gains 0.39 e)", "closest_of_those_metals": "Sn–In at 2.92 Å, against 3.51 in the perfect film"}, "H's_wavenumbers_cm⁻¹": [2939, 1222, 968], "film's_change": {"furthest_move": "O by 1.68 Å", "move_over_0.5_Å": "2 O and 1 Zn", "bonds_broken": "1 Ga–O, 1 Sn–O and 2 Zn–O", "bonds_made": "1 In–O, 1 Ga–O and 1 Zn–O"}, "atoms_within_3.5_Å_xyz": "H 0.00 0.00 0.00; O 0.37 -0.67 -0.65; O -0.85 0.85 1.16; Zn -2.34 0.09 0.19; Sn 1.48 -1.92 0.67; In 0.58 0.41 -2.61; O -1.50 -0.03 -2.47; Ga 0.17 2.47 1.56; O 1.44 1.17 2.28; O -0.06 -1.98 2.20; O -2.25 -2.00 -0.12; O 2.42 1.15 -1.49; In -0.28 0.00 3.08; In -1.33 -2.06 -1.97; O 0.10 2.42 -2.22; O -2.87 1.86 -0.55; O 1.26 3.24 0.19", "formation_energy_eV": {"r²SCAN": 0.5, "HSE06": 0.31, "DD-PBE0": -0.01, "HISS": 0.13, "HSE06, relaxed": 0.27}, "notes": ["Here, in r²SCAN, the highest filled level lies over the conduction edge or within 0.3 eV of it, so in a larger cell the band may take its electrons.", "The film doesn't go back once this form is undone, but in r²SCAN stays 1.14 eV over where it began, which could hide a gain of its own."]}, {"hydrogen_is": "a hydroxyl", "hydrogen": [{"nearest_O_Å": 0.968, "next_O_Å": 2.17, "between_those_O_Å": 2.72, "nearest_O's_metals": "Zn at 2.05 Å (4 O), Sn at 2.13 Å (6 O), Sn at 2.38 Å (4 O)", "Bader_charge_e": 0.57}], "trapped_electrons": {"of_the_highest_filled_level": "Sn with 4 O has 32% (and gains 1.04 e)"}, "H's_wavenumbers_cm⁻¹": [3686, 908, 609], "film's_change": {"furthest_move": "O by 1.39 Å", "move_over_0.5_Å": "4 O and 1 In", "bonds_broken": "1 In–O and 1 Sn–O", "bonds_made": "1 In–O"}, "atoms_within_3.5_Å_xyz": "H 0.00 0.00 0.00; O 0.82 0.10 0.50; O -0.71 1.80 -0.98; O -1.50 0.71 1.83; Zn -2.07 -0.99 0.97; Zn 0.30 0.62 2.42; Sn 1.42 1.97 -0.84; Sn 2.43 -0.97 -0.38; O 1.81 0.23 -2.01; O 1.16 -2.52 -0.44; Zn -0.23 -2.28 -1.66; O -3.01 0.28 -0.40; O -1.77 -2.54 -0.30; Sn -2.30 2.07 0.37; O -0.85 -2.11 2.19; O -1.19 -1.15 -2.92", "formation_energy_eV": {"r²SCAN": 0.68, "HSE06": 0.44, "DD-PBE0": 0.1, "HISS": 0.05, "HSE06, relaxed": 0.4}, "notes": ["Here, in r²SCAN, the highest filled level lies over the conduction edge or within 0.3 eV of it, so in a larger cell the band may take its electrons.", "The film doesn't go back once this form is undone, but in r²SCAN stays 0.20 eV over where it began, which could hide a gain of its own."]}, {"hydrogen_is": "a hydroxyl", "hydrogen": [{"nearest_O_Å": 0.976, "next_O_Å": 2.0, "between_those_O_Å": 2.95, "nearest_O's_metals": "Ga at 1.87 Å (5 O), In at 2.35 Å (6 O)", "Bader_charge_e": 0.6}], "trapped_electrons": {"of_the_highest_filled_level": "Sn with 4 O has 23% (and gains 0.82 e), In with 5 O has 5% (and gains 0.14 e)", "closest_of_those_metals": "Sn–In at 3.31 Å, against 3.58 in the perfect film"}, "H's_wavenumbers_cm⁻¹": [3513, 958, 662], "film's_change": {"furthest_move": "O by 1.40 Å", "move_over_0.5_Å": "2 O and 2 Zn", "bonds_broken": "1 In–O and 2 Zn–O", "bonds_made": "1 In–O, 1 Ga–O and 2 Zn–O"}, "atoms_within_3.5_Å_xyz": "H 0.00 0.00 0.00; O -0.82 -0.52 0.00; O 1.40 1.36 0.45; Ga -0.67 -2.31 0.53; O 0.57 -1.30 2.14; Zn 2.06 -0.13 1.65; O 1.13 0.19 -2.42; O -1.93 1.10 -1.65; Sn -2.16 1.70 0.47; Sn 2.54 0.72 -1.08; O 2.81 -0.94 -0.04; In -1.94 -0.98 -2.02; O -1.15 1.62 2.34; O -1.07 -2.80 -1.29; In -0.53 -0.05 3.33", "formation_energy_eV": {"r²SCAN": 0.69, "HSE06": 0.75, "DD-PBE0": 0.45, "HISS": 0.9, "HSE06, relaxed": 0.69}, "notes": ["Here, in r²SCAN and HSE06, the highest filled level lies over the conduction edge or within 0.3 eV of it, so in a larger cell the band may take its electrons.", "The film doesn't go back once this form is undone, but in r²SCAN stays 0.13 eV over where it began, which could hide a gain of its own."]}], "that_level_with_the_lower_of_H⁻_and_a_hydroxyl_beside_two_trapped_electrons_eV": {"r²SCAN": 1.08, "HSE06": 0.92, "DD-PBE0": 0.59, "HISS": 0.62, "HSE06, relaxed": 0.87}, "methods_agree_on_that_one's_sign": true, "note_on_it": "In r²SCAN it rests on a shallow trap, whose electrons the band may take in a larger cell.", "notes": ["The defect was undone at 57 minima of charge +1, and gains of up to 0.32 eV were added back at 6 of all 326."], "run_times": ["rough r²SCAN relaxations of a search, in our DFT code, 170 runs (145 to 146 atoms): 64 to 2,101 s each on 4 vCPUs (AMD EPYC, Intel Xeon).", "r²SCAN single points at the search's sites, with the search for lower states, in our DFT code, 4 runs (146 atoms): 78 to 103 s each on one H100.", "r²SCAN relaxation and single point, in our DFT code, 10 runs (145 to 146 atoms): 144 to 629 s each on 8 vCPUs (AMD EPYC, Intel Xeon).", "single points in HSE06, DD-PBE0, HISS, with the search for lower states, in our DFT code, 23 runs (145 to 146 atoms): 36 to 81 s each on one H100.", "HSE06 relaxation and single point, in our DFT code, 7 runs (145 to 146 atoms): 22 to 31 s each on one H100.", "single points in r²SCAN, HSE06, DD-PBE0, HISS, with the search for lower states, in our DFT code (145 atoms): 96 s on one H100.", "single points in HSE06, with the search for lower states, in our DFT code (145 atoms): 41 s on one H100.", "the whole cell's rough r²SCAN force constants, by finite differences, in our DFT code, 17 runs (146 atoms): 104 to 175 s each on one H100.", "r²SCAN saddle search and single point, in our DFT code, 16 runs (146 atoms): 230 to 704 s each on 8 vCPUs (AMD EPYC, Intel Xeon).", "HSE06 saddle search and single point, in our DFT code, 16 runs (146 atoms): 27 to 50 s each on one H100.", "the molecule H₂ in each method, in our DFT code (2 atoms): 61 s on one H200.", "r²SCAN force constants by finite differences, in our DFT code, 6 runs (146 atoms): 187 to 943 s each on 8 vCPUs (AMD EPYC, Intel Xeon)."]}